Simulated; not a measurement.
{"formula": "Sr3(PO4)2", "space_group": "R-3m", "property": "the elastic constants, and the bulk, shear and Young's moduli", "method": {"name": "small strains, starting from the crystal as relaxed in vdW-DF2", "program": "VASP 6.6.1", "run_in": "vdW-DF2", "as_run": ["VASP strained the relaxed crystal, in vdW-DF2."], "in_general": "The cell is strained slightly along each independent direction, its atoms are relaxed, and the elastic constants are read from the stresses, in the ground state's own method and magnetic order. The moduli are Hill's means for a dense polycrystal at 0 K. They say how a perfect crystal gives at first, and nothing of when it yields or breaks. Our DFT code, VASP or ABINIT gives the forces and stresses, and our own scripts fit the constants to them. Outside our DFT code they also relax the atoms, and they correct VASP's stress for its cutoff."}, "notes": ["VASP strained the relaxed crystal, in vdW-DF2."], "structure": {"cell": {"a": 5.519, "c": 20.168}, "sites": [["Sr", "3a", 0, 0, 0], ["Sr", "6c", 0, 0, 0.2068], ["P", "6c", 0, 0, 0.4064], ["O", "6c", 0, 0, 0.3294], ["O", "18h", 0.1551, 0.8449, 0.5673]], "relaxed_in": "vdW-DF2", "starting_structure": "a measured one from the Crystallography Open Database"}, "values": {"bulk_modulus_in_GPa": 85, "shear_modulus_in_GPa": 40, "Young's_modulus_in_GPa": 103}, "notes_on_the_results": {"notes": ["Elastic constants in GPa (atoms relaxed under strains of about 1%, x along a and y in the plane of a and b): C₁₁ = 138, C₁₂ = 61.2, C₁₃ = 48.9, C₃₃ = 174, C₄₄ = 37.5, C₁₄ = −12.5.", "A polycrystal, by Hill's mean: bulk modulus 85.3 GPa, shear modulus 39.7 GPa, Young's modulus 103 GPa, Poisson's ratio 0.30."]}, "run_times": {"this_calculation": ["The learned potential PET-OMat, finite-difference Hessian to precondition DFT's relaxation, 5 runs (13 atoms): 10 to 12 s each on 4 vCPUs (AMD EPYC), summing to 55 s.", "VASP, vdW-DF2 relaxation in a fixed cell for the elastic constants, 5 runs (13 atoms, 128 k-points): from 87 s (2 steps) to 7.4 min (4 steps) on 16 vCPUs, summing to 25 min.", "Together these used 6.7 vCPU-hours."]}}